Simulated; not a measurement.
{"formula": "Ag2SiS3", "space_group": "P2_1/c", "property": "surface energy and band edges", "of": {"face": "(1 0 0)", "termination": "Ag, with S at 0.29 Å beneath it as cut"}, "method": {"name": "r²SCAN on a slab, with HSE06 for the band edges that are marked so", "program": "dft", "known_error": "In our tests on ten faces, ionisation energies were on average 0.4 eV off in HSE06 and 0.8 in r²SCAN, and up to 1.1 and 1.7 too low (MgO), and seven faces' affinities 0.3 and 0.4 eV off on average, and up to 0.9 and 1.2; the surface energy is untested."}, "notes": ["The cut parts a slightly buckled plane of atoms, and a face that ends in the whole plane can have very different values.", "The Ag–Ag pairs were taken for bonds by their distances alone. Here those atoms are at most weakly bonded to each other, so those pairs are better read as contacts.", "The slab is bare and stoichiometric. A learned potential (PET-OMat) chose its cut and starting positions, from which r²SCAN relaxed it, with its middle held. A reconstruction may have been missed.", "The remaining notes are on the crystal's structure and ground state.", "r²SCAN puts Cu's and Ag's filled d levels too high, so such a compound's gap is typically 0.6 to 1.1 eV too narrow, and can close."], "caution": "The crystal's structure or ground state is in some doubt; see the notes after the results.", "structure": {"cell": {"a": 6.642, "b": 6.657, "c": 13.241, "beta": 118.19}, "sites": [["Ag", "4e", 0.0089, 0.1092, 0.3931], ["Ag", "4e", 0.2559, 0.5299, 0.7522], ["Si", "4e", 0.3447, 0.6547, 0.4995], ["S", "4e", 0.0589, 0.7499, 0.3485], ["S", "4e", 0.3478, 0.1705, 0.0199], ["S", "4e", 0.391, 0.7035, 0.1501]], "relaxed_in": "r²SCAN", "starting_structure": "a calculated one from the Materials Project", "slab": {"atoms": 72, "thickness_A": 17.6, "surface_cell": {"a": 6.66, "b": 13.24, "gamma": 90.0}}}, "values": {"surface_energy_J_per_m2": 0.31, "ionisation_energy_eV": 5.68, "electron_affinity_eV": 3.82, "ionisation_energy_hse06_eV": 6.13, "electron_affinity_hse06_eV": 3.61, "gap_at_face_eV": 1.85, "tensile_surface_stress_averaged_over_directions_N_per_m": -0.3, "outer_atoms_move_out_from_slab_middle_A": {"Ag": -0.79}}, "ground_state": {"method": "r²SCAN", "program": "dft", "energy_above_hull_meV_per_atom": 3, "magnetic_order": "none"}, "notes_on_the_results": {"notes": ["The cut breaks 9.1 Ag–S (2.52 to 2.64 Å) and 6.8 Ag–Ag (3.06 to 3.23 Å) bonds per nm², besides 4.5 Ag–S (3.15 Å) contacts, for the two new faces together.", "Another cut of this face gives 0.34 J/m².", "The remaining notes are on the crystal's structure and ground state.", "Learned potentials relaxed some other structures of this formula and put them higher, and DFT didn't calculate them, so one may still be lower."]}, "run_times": {"this_property": ["The learned potential PET-OMat, first guess at the structure, which DFT may not use (24 atoms): 9 s on 4 vCPUs (Intel Xeon).", "The learned potential PET-OMat, screening and relaxations of candidate slabs, 3 runs (at most 128 atoms): from 2.5 min (1 face) to 10 min (16 faces) on 16 vCPUs, summing to 16 min.", "r²SCAN relaxation in a fixed cell, 10 runs (cell with vacuum): from 42 s (24 atoms, 9 k-points, 6 steps) to 9.2 min (72 atoms, 6 k-points, 8 steps) on 16 vCPUs, summing to 37 min.", "r²SCAN single point, 8 runs: from 14 s (24 atoms, 4 k-points, cell with vacuum) to 67 s (24 atoms, 16 k-points, cell with vacuum) on 4 vCPUs (AMD EPYC), summing to 4.8 min.", "r²SCAN single point, 10 runs: from 7 s (24 atoms, 48 k-points) to 2.4 min (72 atoms, 8 k-points, cell with vacuum) on 16 vCPUs, summing to 12 min.", "r²SCAN single point with band energies, 5 runs (cell with vacuum): from 1.8 min (48 atoms, 16 k-points, bands at 16 k-points) to 9.2 min (72 atoms, 8 k-points, bands at 17 k-points) on 16 vCPUs (AMD EPYC), summing to 20 min.", "r²SCAN single point with band energies (24 atoms, 18 k-points, bands at 1 k-point): 14 s on 4 vCPUs (AMD EPYC).", "HSE06 single point with band energies (24 atoms, 18 k-points, bands at 1 k-point): 2.2 min on 16 vCPUs (AMD EPYC).", "HSE06 single point, 5 runs (cell with vacuum): from 3.8 min (24 atoms, 4 k-points) to 23 min (48 atoms, 4 k-points) on 16 vCPUs, summing to 55 min.", "Together these used 38 vCPU-hours.", "These runs were for 5 cuts of its faces together."]}}